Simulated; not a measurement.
{"formula": "C6H10N2O4", "space_group": "Ibam", "property": "spin–orbit splittings at the band edges", "method": {"name": "r²SCAN with spin–orbit coupling", "program": "dft", "known_error": "In our tests on 11 semiconductors with no atom heavier than tellurium, r²SCAN's split-off energies were typically 5% under the measured ones (in Carrier and Wei, arXiv:cond-mat/0403409), while its gaps are usually too narrow, and its spin splittings have had only one test against measurement (Sakano et al., arXiv:1205.3005)."}, "notes": ["The bands, and so the gap, were made self-consistent with spin–orbit coupling, with no atom moved.", "The crystal has an inversion, which with time reversal keeps every level twofold, so no band's spins are split.", "Coordinates of k are in the reciprocal axes of the conventional cell."], "caution": "The crystal's structure or ground state is in some doubt; see the notes after the results.", "values": {"r²SCAN_gap_without_the_coupling_eV": 1.61, "r²SCAN_gap_with_the_coupling_eV": 1.61, "valence_top_at": "zone-boundary point k = (0, 1, 0)", "conduction_bottom_at": "near k = (0.5, 0.5, 0.08)", "valence_spin_splitting_meV": 0, "valence_spin_splitting_coefficient_α_eV_Å": 0, "conduction_spin_splitting_meV": 0, "conduction_spin_splitting_coefficient_α_eV_Å": 0}, "structure": {"cell": {"a": 8.25, "b": 12.228, "c": 6.731}, "sites": [["C", "8j", 0.0799, 0.1047, 0], ["C", "8j", 0.0892, 0.8985, 0], ["C", "8j", 0.1745, 0.9974, 0], ["H", "8j", 0.1572, 0.8226, 0], ["H", "16k", 0.0707, 0.2958, 0.1608], ["H", "16k", 0.0731, 0.3947, 0.3371], ["O", "8j", 0.1631, 0.1918, 0], ["O", "8j", 0.173, 0.5034, 0], ["N", "8g", 0, 0.3454, 0.25]], "relaxed_in": "r²SCAN+rVV10", "starting_structure": "a measured one from the Crystallography Open Database"}, "ground_state": {"method": "r²SCAN+rVV10", "program": "dft", "energy_above_hull_meV_per_atom": 146, "magnetic_order": "none"}, "notes_on_the_results": {"notes": ["Without the coupling, neither edge is a threefold level that lies clear of the other bands, so no split-off energy is given.", "The remaining notes are on the crystal's structure and ground state.", "Its volume ends 6% smaller than in the measured structure from which it began. The calculation leaves out thermal and zero-point expansion.", "In our tests on crystals of molecules, so narrow a gap in r²SCAN+rVV10 was typically 25 to 40% narrower than HSE06's, which may itself be too narrow."]}, "run_times": {"this_property": ["r²SCAN single point (44 atoms, 32 k-points): 20 s on 4 vCPUs (Intel Xeon).", "r²SCAN single point (44 atoms, 128 k-points): 9 s on 16 vCPUs (AMD EPYC).", "r²SCAN single point with band energies, 2 runs (44 atoms, 32 k-points): 6 s (bands at 25 k-points) and 8 s (bands at 45 k-points) on 16 vCPUs (AMD EPYC).", "r²SCAN+SOC single point with band energies (44 atoms, 32 k-points, with a search for the band edges over many further k-points): 12 s on 16 vCPUs (AMD EPYC).", "Together these used 11 vCPU-minutes."]}}